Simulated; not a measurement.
{"material": "amorphous La₀.₇Ba₀.₃O₁.₁₆N₀.₁₃ on GaN", "family": "amorphous insulators on GaN and silicon carbide", "design": {"channel": "GaN", "host": "La", "guest": "Ba", "share": 0.3, "nitrogen": 0.1}, "what": "one periodic stack of amorphous La₀.₇Ba₀.₃O₁.₁₆N₀.₁₃ and GaN(0001), with two interfaces", "formula": "Ba12Ga120La28H18N126O54", "method": "Quenched from the melt with the learned potential PET-MAD, and partly relaxed in r²SCAN with the channel's inner planes held. The barriers use this stack's line-up, HSE06 edges for the channel, and dielectric-dependent PBE0 edges for the vibrating glass. The channel is two mirrored halves, whose backs are capped with hydrogen and face each other across a gap.", "check_against_measurements": {"summary": "Barriers for holes were compared with 18 photoemission values from three groups, mostly of simple oxides on GaN. A change of insulator within one group's values was 0.63 eV off, against 1.03 eV for predicting no change, but among the metal oxides alone it was hardly better than predicting no change. Barriers for electrons failed the same check (1.6 eV off, no better than no change), and oxynitrides, the interface's own dipole and the other properties are unchecked.", "properties": {"barrier for holes": {"bar": "missed, with an error in a change of 0.63 eV, where 0.5 was allowed and predicting no change gives 1.03", "least_change_taken_as_resolved": "0.65 eV"}}, "failed": {"barrier for electrons": "an error in a change of 1.63 eV, against a bar of 0.50 and 1.60 for predicting no change"}}, "known_limit": "Against 12 measured cases on GaN and SiC, ten of this method's conduction edges were within about 0.8 eV, as often high as low. MgO's was about 3 eV too low, and that of an oxide of Al and Ti 1.5 eV too high. So a change in the barrier for electrons between insulators was no better than predicting none.", "caveats": ["By our own rule, a cell is partly crystallised if its cations' strongest Bragg peak is over half a perfect crystal's. Glassy ones have 0.15 to 0.4 of it, and some lie between.", "The hybrid's gaps of these glasses can miss those of real films by about 2 eV either way. Silica's is 9.9 eV against a measured 8.9 (Afanas'ev and Stesmans, 2000), and MgO's barriers on GaN are 2.3 eV for holes and 0.1 for electrons, against a measured 1.2 and 2.8 (Supardan and colleagues, 2019)."], "against_photoemission": "This very pair wasn't compared. In the check's La₂O₃ on GaN, the barrier for holes is 0.97 eV below one group's measured value. Nitrogen moves the valence edge, and this design may miss by another amount.", "quench_ps": 13.8, "partly_crystallised": false, "strongest_bragg_peak_of_the_cations": 0.293, "barriers_ev": {"electrons": 0.365, "holes": -0.394}, "r2scan_gap_at_one_k_point_ev": 1.569, "largest_force_left_ev_angstrom": 0.241, "structure_from_learned_potential": {"lattice_angstrom": [[9.567, 5.524, 0.0], [-9.567, 5.524, 0.0], [0.0, 0.0, 50.142]], "sites_fractional": [["Ga", 0.9983, 0.5018, 0.5592], ["Ga", 0.1518, 0.8344, 0.5605], ["Ga", 0.0139, 0.9869, 0.5599], ["Ga", 0.1761, 0.3498, 0.5622], ["Ga", 0.3438, 0.6864, 0.5638], ["Ga", 0.3382, 0.1709, 0.5629], ["Ga", 0.5176, 0.5025, 0.5589], ["Ga", 0.683, 0.8331, 0.558], ["Ga", 0.5035, 0.001, 0.554], ["Ga", 0.6655, 0.3537, 0.5591], ["Ga", 0.8115, 0.6417, 0.5553], ["Ga", 0.8413, 0.1652, 0.5622], ["N", 0.1692, 0.6723, 0.5484], ["N", 0.333, 0.9996, 0.5483], ["N", 0.1707, 0.1717, 0.5498], ["N", 0.3465, 0.5138, 0.5497], ["N", 0.5144, 0.8398, 0.5467], ["N", 0.4924, 0.3274, 0.545], ["N", 0.6637, 0.6675, 0.5427], ["N", 0.8483, 0.004, 0.5478], ["N", 0.6708, 0.1757, 0.5501], ["N", 0.8369, 0.493, 0.5432], ["N", 0.9834, 0.8144, 0.5442], ["N", 0.0036, 0.3351, 0.5481], ["Ga", 0.1671, 0.6674, 0.5088], ["Ga", 0.3317, 0.0004, 0.5078], ["Ga", 0.1676, 0.1685, 0.5092], ["Ga", 0.3357, 0.5024, 0.5093], ["Ga", 0.5011, 0.8315, 0.5074], ["Ga", 0.4984, 0.3323, 0.507], ["Ga", 0.666, 0.6667, 0.5055], ["Ga", 0.8359, 0.0009, 0.5083], ["Ga", 0.6695, 0.1703, 0.5082], ["Ga", 0.8345, 0.4994, 0.5058], ["Ga", 0.9978, 0.8312, 0.5065], ["Ga", 0.0009, 0.3337, 0.5086], ["N", 0.0, 0.5, 0.495], ["N", 0.1667, 0.8333, 0.495], ["N", 0.0, 0.0, 0.495], ["N", 0.1667, 0.3333, 0.495], ["N", 0.3333, 0.6667, 0.495], ["N", 0.3333, 0.1667, 0.495], ["N", 0.5, 0.5, 0.495], ["N", 0.6667, 0.8333, 0.495], ["N", 0.5, 0.0, 0.495], ["N", 0.6667, 0.3333, 0.495], ["N", 0.8333, 0.6667, 0.495], ["N", 0.8333, 0.1667, 0.495], ["Ga", 0.0, 0.5, 0.456], ["Ga", 0.1667, 0.8333, 0.456], ["Ga", 0.0, 0.0, 0.456], ["Ga", 0.1667, 0.3333, 0.456], ["Ga", 0.3333, 0.6667, 0.456], ["Ga", 0.3333, 0.1667, 0.456], ["Ga", 0.5, 0.5, 0.456], ["Ga", 0.6667, 0.8333, 0.456], ["Ga", 0.5, 0.0, 0.456], ["Ga", 0.6667, 0.3333, 0.456], ["Ga", 0.8333, 0.6667, 0.456], ["Ga", 0.8333, 0.1667, 0.456], ["N", 0.1667, 0.6667, 0.4432], ["N", 0.3333, 1.0, 0.4432], ["N", 0.1667, 0.1667, 0.4432], ["N", 0.3333, 0.5, 0.4432], ["N", 0.5, 0.8333, 0.4432], ["N", 0.5, 0.3333, 0.4432], ["N", 0.6667, 0.6667, 0.4432], ["N", 0.8333, 1.0, 0.4432], ["N", 0.6667, 0.1667, 0.4432], ["N", 0.8333, 0.5, 0.4432], ["N", 0.0, 0.8333, 0.4432], ["N", 1.0, 0.3333, 0.4432], ["Ga", 0.1667, 0.6667, 0.4042], ["Ga", 0.3333, 1.0, 0.4042], ["Ga", 0.1667, 0.1667, 0.4042], ["Ga", 0.3333, 0.5, 0.4042], ["Ga", 0.5, 0.8333, 0.4042], ["Ga", 0.5, 0.3333, 0.4042], ["Ga", 0.6667, 0.6667, 0.4042], ["Ga", 0.8333, 1.0, 0.4042], ["Ga", 0.6667, 0.1667, 0.4042], ["Ga", 0.8333, 0.5, 0.4042], ["Ga", 0.0, 0.8333, 0.4042], ["Ga", 1.0, 0.3333, 0.4042], ["N", 0.0, 0.5, 0.3914], ["N", 0.1667, 0.8333, 0.3914], ["N", 0.0, 0.0, 0.3914], ["N", 0.1667, 0.3333, 0.3914], ["N", 0.3333, 0.6667, 0.3914], ["N", 0.3333, 0.1667, 0.3914], ["N", 0.5, 0.5, 0.3914], ["N", 0.6667, 0.8333, 0.3914], ["N", 0.5, 0.0, 0.3914], ["N", 0.6667, 0.3333, 0.3914], ["N", 0.8333, 0.6667, 0.3914], ["N", 0.8333, 0.1667, 0.3914], ["Ga", 0.0, 0.5, 0.3524], ["Ga", 0.1667, 0.8333, 0.3524], ["Ga", 0.0, 0.0, 0.3524], ["Ga", 0.1667, 0.3333, 0.3524], ["Ga", 0.3333, 0.6667, 0.3524], ["Ga", 0.3333, 0.1667, 0.3524], ["Ga", 0.5, 0.5, 0.3524], ["Ga", 0.6667, 0.8333, 0.3524], ["Ga", 0.5, 0.0, 0.3524], ["Ga", 0.6667, 0.3333, 0.3524], ["Ga", 0.8333, 0.6667, 0.3524], ["Ga", 0.8333, 0.1667, 0.3524], ["N", 0.1667, 0.6667, 0.3396], ["N", 0.3333, 1.0, 0.3396], ["N", 0.1667, 0.1667, 0.3396], ["N", 0.3333, 0.5, 0.3396], ["N", 0.5, 0.8333, 0.3396], ["N", 0.5, 0.3333, 0.3396], ["N", 0.6667, 0.6667, 0.3396], ["N", 0.8333, 1.0, 0.3396], ["N", 0.6667, 0.1667, 0.3396], ["N", 0.8333, 0.5, 0.3396], ["N", 0.0, 0.8333, 0.3396], ["N", 1.0, 0.3333, 0.3396], ["H", 0.3333, 1.0, 0.3193], ["H", 0.1667, 0.1667, 0.3193], ["H", 0.3333, 0.5, 0.3193], ["H", 0.5, 0.8333, 0.3193], ["H", 0.6667, 0.6667, 0.3193], ["H", 0.6667, 0.1667, 0.3193], ["H", 0.8333, 0.5, 0.3193], ["H", 0.0, 0.8333, 0.3193], ["H", 1.0, 0.3333, 0.3193], ["Ga", 0.9944, 0.4926, 0.0084], ["Ga", 0.1874, 0.8315, 0.9989], ["Ga", 0.0038, 0.9947, 0.9981], ["Ga", 0.1644, 0.3402, 0.9967], ["Ga", 0.334, 0.6824, 0.0024], ["Ga", 0.3353, 0.1667, 0.9996], ["Ga", 0.4994, 0.4995, 0.9992], ["Ga", 0.6674, 0.8258, 0.0015], ["Ga", 0.4837, 0.9757, 0.0022], ["Ga", 0.6641, 0.3232, 0.9985], ["Ga", 0.8359, 0.6612, 0.9979], ["Ga", 0.8249, 0.1531, 0.9987], ["N", 0.159, 0.6583, 0.0152], ["N", 0.3331, 0.0032, 0.0145], ["N", 0.1668, 0.171, 0.0106], ["N", 0.332, 0.506, 0.0109], ["N", 0.5077, 0.829, 0.0164], ["N", 0.5021, 0.3336, 0.0118], ["N", 0.6707, 0.6604, 0.0126], ["N", 0.837, 0.9942, 0.0123], ["N", 0.6575, 0.153, 0.0115], ["N", 0.8273, 0.4922, 0.0129], ["N", 0.0092, 0.8279, 0.0101], ["N", 0.9926, 0.3237, 0.0122], ["Ga", 0.1672, 0.6677, 0.0537], ["Ga", 0.3332, 0.001, 0.0526], ["Ga", 0.1666, 0.167, 0.0506], ["Ga", 0.3333, 0.5005, 0.051], ["Ga", 0.5018, 0.8334, 0.0538], ["Ga", 0.5002, 0.3333, 0.0512], ["Ga", 0.667, 0.6656, 0.0515], ["Ga", 0.8341, 0.9991, 0.0514], ["Ga", 0.6655, 0.165, 0.0512], ["Ga", 0.8301, 0.4995, 0.0525], ["Ga", 0.0015, 0.8327, 0.0505], ["Ga", 0.9996, 0.3295, 0.0523], ["N", 0.0, 0.5, 0.0646], ["N", 0.1667, 0.8333, 0.0646], ["N", 0.0, 0.0, 0.0646], ["N", 0.1667, 0.3333, 0.0646], ["N", 0.3333, 0.6667, 0.0646], ["N", 0.3333, 0.1667, 0.0646], ["N", 0.5, 0.5, 0.0646], ["N", 0.6667, 0.8333, 0.0646], ["N", 0.5, 0.0, 0.0646], ["N", 0.6667, 0.3333, 0.0646], ["N", 0.8333, 0.6667, 0.0646], ["N", 0.8333, 0.1667, 0.0646], ["Ga", 0.0, 0.5, 0.1036], ["Ga", 0.1667, 0.8333, 0.1036], ["Ga", 0.0, 0.0, 0.1036], ["Ga", 0.1667, 0.3333, 0.1036], ["Ga", 0.3333, 0.6667, 0.1036], ["Ga", 0.3333, 0.1667, 0.1036], ["Ga", 0.5, 0.5, 0.1036], ["Ga", 0.6667, 0.8333, 0.1036], ["Ga", 0.5, 0.0, 0.1036], ["Ga", 0.6667, 0.3333, 0.1036], ["Ga", 0.8333, 0.6667, 0.1036], ["Ga", 0.8333, 0.1667, 0.1036], ["N", 0.1667, 0.6667, 0.1164], ["N", 0.3333, 1.0, 0.1164], ["N", 0.1667, 0.1667, 0.1164], ["N", 0.3333, 0.5, 0.1164], ["N", 0.5, 0.8333, 0.1164], ["N", 0.5, 0.3333, 0.1164], ["N", 0.6667, 0.6667, 0.1164], ["N", 0.8333, 1.0, 0.1164], ["N", 0.6667, 0.1667, 0.1164], ["N", 0.8333, 0.5, 0.1164], ["N", 0.0, 0.8333, 0.1164], ["N", 1.0, 0.3333, 0.1164], ["Ga", 0.1667, 0.6667, 0.1554], ["Ga", 0.3333, 1.0, 0.1554], ["Ga", 0.1667, 0.1667, 0.1554], ["Ga", 0.3333, 0.5, 0.1554], ["Ga", 0.5, 0.8333, 0.1554], ["Ga", 0.5, 0.3333, 0.1554], ["Ga", 0.6667, 0.6667, 0.1554], ["Ga", 0.8333, 1.0, 0.1554], ["Ga", 0.6667, 0.1667, 0.1554], ["Ga", 0.8333, 0.5, 0.1554], ["Ga", 0.0, 0.8333, 0.1554], ["Ga", 1.0, 0.3333, 0.1554], ["N", 0.0, 0.5, 0.1682], ["N", 0.1667, 0.8333, 0.1682], ["N", 0.0, 0.0, 0.1682], ["N", 0.1667, 0.3333, 0.1682], ["N", 0.3333, 0.6667, 0.1682], ["N", 0.3333, 0.1667, 0.1682], ["N", 0.5, 0.5, 0.1682], ["N", 0.6667, 0.8333, 0.1682], ["N", 0.5, 0.0, 0.1682], ["N", 0.6667, 0.3333, 0.1682], ["N", 0.8333, 0.6667, 0.1682], ["N", 0.8333, 0.1667, 0.1682], ["Ga", 0.0, 0.5, 0.2072], ["Ga", 0.1667, 0.8333, 0.2072], ["Ga", 0.0, 0.0, 0.2072], ["Ga", 0.1667, 0.3333, 0.2072], ["Ga", 0.3333, 0.6667, 0.2072], ["Ga", 0.3333, 0.1667, 0.2072], ["Ga", 0.5, 0.5, 0.2072], ["Ga", 0.6667, 0.8333, 0.2072], ["Ga", 0.5, 0.0, 0.2072], ["Ga", 0.6667, 0.3333, 0.2072], ["Ga", 0.8333, 0.6667, 0.2072], ["Ga", 0.8333, 0.1667, 0.2072], ["N", 0.1667, 0.6667, 0.22], ["N", 0.3333, 1.0, 0.22], ["N", 0.1667, 0.1667, 0.22], ["N", 0.3333, 0.5, 0.22], ["N", 0.5, 0.8333, 0.22], ["N", 0.5, 0.3333, 0.22], ["N", 0.6667, 0.6667, 0.22], ["N", 0.8333, 1.0, 0.22], ["N", 0.6667, 0.1667, 0.22], ["N", 0.8333, 0.5, 0.22], ["N", 0.0, 0.8333, 0.22], ["N", 1.0, 0.3333, 0.22], ["H", 0.3333, 1.0, 0.2403], ["H", 0.1667, 0.1667, 0.2403], ["H", 0.3333, 0.5, 0.2403], ["H", 0.5, 0.8333, 0.2403], ["H", 0.6667, 0.6667, 0.2403], ["H", 0.6667, 0.1667, 0.2403], ["H", 0.8333, 0.5, 0.2403], ["H", 0.0, 0.8333, 0.2403], ["H", 1.0, 0.3333, 0.2403], ["La", 0.7108, 0.4379, 0.75], ["O", 0.9536, 0.6131, 0.7581], ["O", 0.5604, 0.7371, 0.6596], ["O", 0.5618, 0.0524, 0.6315], ["La", 0.602, 0.7182, 0.8778], ["N", 0.7187, 0.2567, 0.8389], ["La", 0.7845, 0.7951, 0.6787], ["La", 0.1648, 0.4568, 0.817], ["O", 0.2222, 0.8705, 0.9128], ["O", 0.0597, 0.937, 0.8495], ["O", 0.1843, 0.389, 0.5987], ["O", 0.6351, 0.8075, 0.9653], ["La", 0.1593, 0.0667, 0.81], ["O", 0.3313, 0.2299, 0.9012], ["Ba", 0.7793, 0.1364, 0.7978], ["O", 0.4315, 0.0232, 0.704], ["Ba", 0.3703, 0.5588, 0.693], ["O", 0.1683, 0.3516, 0.723], ["O", 0.6646, 0.5163, 0.7887], ["O", 0.1769, 0.777, 0.6456], ["Ba", 0.8149, 0.4961, 0.8706], ["O", 0.1181, 0.6238, 0.8367], ["O", 0.6305, 0.3109, 0.6624], ["La", 0.3642, 0.382, 0.8658], ["O", 0.3408, 0.196, 0.7791], ["O", 0.5273, 0.9061, 0.7935], ["La", 0.1883, 0.1917, 0.9389], ["N", 0.5127, 0.4197, 0.7215], ["O", 0.9659, 0.5083, 0.5957], ["La", 0.5638, 0.3086, 0.8154], ["O", 0.939, 0.3923, 0.6489], ["La", 0.6531, 0.1044, 0.8738], ["O", 0.2191, 0.8911, 0.7969], ["La", 0.4276, 0.2328, 0.6917], ["O", 0.8139, 0.1395, 0.962], ["O", 0.5921, 0.5088, 0.8505], ["La", 0.2527, 0.0186, 0.8774], ["O", 0.2793, 0.2974, 0.665], ["Ba", 0.4558, 0.0417, 0.9388], ["O", 0.9466, 0.9203, 0.789], ["La", 0.0512, 0.4792, 0.7416], ["O", 0.3417, 0.1563, 0.9629], ["La", 0.9903, 0.7739, 0.9281], ["La", 0.1471, 0.5567, 0.622], ["Ba", 0.0039, 0.864, 0.7452], ["O", 0.3457, 0.527, 0.785], ["O", 0.7568, 0.6635, 0.9057], ["La", 0.4291, 0.6597, 0.944], ["O", 0.4868, 0.4994, 0.962], ["O", 0.1815, 0.0557, 0.7079], ["Ba", 0.2294, 0.6668, 0.8867], ["O", 0.9121, 0.9235, 0.6434], ["O", 0.6391, 0.2368, 0.7742], ["La", 0.849, 0.4978, 0.6783], ["O", 0.9429, 0.7268, 0.6976], ["O", 0.0204, 0.3618, 0.7813], ["O", 0.0014, 0.9832, 0.9611], ["O", 0.7659, 0.61, 0.6488], ["La", 0.1971, 0.835, 0.6905], ["Ba", 0.5133, 0.4355, 0.629], ["La", 0.3381, 0.3675, 0.7556], ["O", 0.3588, 0.1926, 0.8416], ["La", 0.8771, 0.333, 0.9331], ["O", 0.3971, 0.6335, 0.8442], ["O", 0.6856, 0.2932, 0.9055], ["O", 0.6861, 0.323, 0.9619], ["O", 0.9859, 0.5584, 0.9114], ["Ba", 0.1105, 0.1513, 0.619], ["O", 0.8376, 0.3642, 0.7161], ["Ba", 0.5881, 0.6913, 0.8047], ["Ba", 0.4188, 0.0159, 0.7606], ["N", 0.1046, 0.9259, 0.5909], ["O", 0.8455, 0.0049, 0.7012], ["La", 0.8003, 0.9628, 0.9358], ["N", 0.3592, 0.7668, 0.5988], ["La", 0.6003, 0.8717, 0.6216], ["O", 0.8311, 0.6351, 0.9615], ["O", 0.7182, 0.803, 0.5932], ["Ba", 0.9608, 0.6923, 0.8078], ["La", 0.7529, 0.2821, 0.6199], ["O", 0.1312, 0.2617, 0.8424], ["O", 0.8636, 0.1576, 0.9032], ["La", 0.322, 0.9553, 0.6152], ["La", 0.0746, 0.1712, 0.694], ["O", 0.3778, 0.193, 0.5996], ["N", 0.3397, 0.8233, 0.9748], ["La", 0.9605, 0.0673, 0.8687], ["O", 0.2022, 0.6505, 0.708], ["O", 0.5709, 0.8452, 0.9132], ["O", 0.73, 0.9381, 0.856], ["La", 0.6355, 0.4649, 0.9357], ["La", 0.3556, 0.8252, 0.8238], ["O", 0.4104, 0.942, 0.8639], ["O", 0.3981, 0.5508, 0.9027], ["O", 0.1528, 0.362, 0.9602], ["O", 0.822, 0.1437, 0.5989], ["La", 0.8833, 0.7476, 0.6136], ["Ba", 0.6825, 0.1109, 0.6913], ["N", 0.6746, 0.5057, 0.5845], ["O", 0.0231, 0.9975, 0.907]]}, "structure_after_r2scan": {"lattice_angstrom": [[9.567, 5.524, 0.0], [-9.567, 5.524, 0.0], [0.0, 0.0, 50.142]], "sites_fractional": [["Ga", 0.9981, 0.5033, 0.5589], ["Ga", 0.1542, 0.8394, 0.5615], ["Ga", 0.0141, 0.9896, 0.5605], ["Ga", 0.1755, 0.3535, 0.5623], ["Ga", 0.347, 0.6913, 0.5618], ["Ga", 0.3367, 0.1722, 0.5628], ["Ga", 0.5185, 0.5022, 0.5588], ["Ga", 0.6764, 0.8289, 0.5575], ["Ga", 0.4877, 0.9791, 0.5609], ["Ga", 0.6619, 0.3477, 0.559], ["Ga", 0.8116, 0.6381, 0.5551], ["Ga", 0.8362, 0.1653, 0.5627], ["N", 0.1688, 0.6733, 0.5485], ["N", 0.3308, 0.0007, 0.5484], ["N", 0.1697, 0.1748, 0.5498], ["N", 0.3471, 0.5152, 0.5497], ["N", 0.5151, 0.8376, 0.5447], ["N", 0.4918, 0.3279, 0.5448], ["N", 0.6655, 0.6656, 0.5426], ["N", 0.8454, 0.003, 0.5487], ["N", 0.6608, 0.1652, 0.5516], ["N", 0.8344, 0.4886, 0.543], ["N", 0.9834, 0.8146, 0.545], ["N", 0.0013, 0.3352, 0.5483], ["Ga", 0.167, 0.6681, 0.5089], ["Ga", 0.3333, 0.0008, 0.5087], ["Ga", 0.1679, 0.1689, 0.5093], ["Ga", 0.3361, 0.503, 0.5093], ["Ga", 0.5015, 0.8336, 0.5069], ["Ga", 0.4984, 0.3321, 0.507], ["Ga", 0.666, 0.6667, 0.5054], ["Ga", 0.8358, 0.001, 0.5088], ["Ga", 0.6656, 0.1664, 0.5096], ["Ga", 0.834, 0.4987, 0.5057], ["Ga", 0.9981, 0.8311, 0.507], ["Ga", 0.0001, 0.3333, 0.5088], ["N", 0.0, 0.5, 0.495], ["N", 0.1667, 0.8333, 0.495], ["N", 0.0, 0.0, 0.495], ["N", 0.1667, 0.3333, 0.495], ["N", 0.3333, 0.6667, 0.495], ["N", 0.3333, 0.1667, 0.495], ["N", 0.5, 0.5, 0.495], ["N", 0.6667, 0.8333, 0.495], ["N", 0.5, 0.0, 0.495], ["N", 0.6667, 0.3333, 0.495], ["N", 0.8333, 0.6667, 0.495], ["N", 0.8333, 0.1667, 0.495], ["Ga", 0.0, 0.5, 0.456], ["Ga", 0.1667, 0.8333, 0.456], ["Ga", 0.0, 0.0, 0.456], ["Ga", 0.1667, 0.3333, 0.456], ["Ga", 0.3333, 0.6667, 0.456], ["Ga", 0.3333, 0.1667, 0.456], ["Ga", 0.5, 0.5, 0.456], ["Ga", 0.6667, 0.8333, 0.456], ["Ga", 0.5, 0.0, 0.456], ["Ga", 0.6667, 0.3333, 0.456], ["Ga", 0.8333, 0.6667, 0.456], ["Ga", 0.8333, 0.1667, 0.456], ["N", 0.1667, 0.6667, 0.4432], ["N", 0.3333, 1.0, 0.4432], ["N", 0.1667, 0.1667, 0.4432], ["N", 0.3333, 0.5, 0.4432], ["N", 0.5, 0.8333, 0.4432], ["N", 0.5, 0.3333, 0.4432], ["N", 0.6667, 0.6667, 0.4432], ["N", 0.8333, 1.0, 0.4432], ["N", 0.6667, 0.1667, 0.4432], ["N", 0.8333, 0.5, 0.4432], ["N", 0.0, 0.8333, 0.4432], ["N", 1.0, 0.3333, 0.4432], ["Ga", 0.1667, 0.6667, 0.4042], ["Ga", 0.3333, 1.0, 0.4042], ["Ga", 0.1667, 0.1667, 0.4042], ["Ga", 0.3333, 0.5, 0.4042], ["Ga", 0.5, 0.8333, 0.4042], ["Ga", 0.5, 0.3333, 0.4042], ["Ga", 0.6667, 0.6667, 0.4042], ["Ga", 0.8333, 1.0, 0.4042], ["Ga", 0.6667, 0.1667, 0.4042], ["Ga", 0.8333, 0.5, 0.4042], ["Ga", 0.0, 0.8333, 0.4042], ["Ga", 1.0, 0.3333, 0.4042], ["N", 0.0, 0.5, 0.3914], ["N", 0.1667, 0.8333, 0.3914], ["N", 0.0, 0.0, 0.3914], ["N", 0.1667, 0.3333, 0.3914], ["N", 0.3333, 0.6667, 0.3914], ["N", 0.3333, 0.1667, 0.3914], ["N", 0.5, 0.5, 0.3914], ["N", 0.6667, 0.8333, 0.3914], ["N", 0.5, 0.0, 0.3914], ["N", 0.6667, 0.3333, 0.3914], ["N", 0.8333, 0.6667, 0.3914], ["N", 0.8333, 0.1667, 0.3914], ["Ga", 0.0, 0.5, 0.3524], ["Ga", 0.1667, 0.8333, 0.3524], ["Ga", 0.0, 0.0, 0.3524], ["Ga", 0.1667, 0.3333, 0.3524], ["Ga", 0.3333, 0.6667, 0.3524], ["Ga", 0.3333, 0.1667, 0.3524], ["Ga", 0.5, 0.5, 0.3524], ["Ga", 0.6667, 0.8333, 0.3524], ["Ga", 0.5, 0.0, 0.3524], ["Ga", 0.6667, 0.3333, 0.3524], ["Ga", 0.8333, 0.6667, 0.3524], ["Ga", 0.8333, 0.1667, 0.3524], ["N", 0.1667, 0.6667, 0.3396], ["N", 0.3333, 1.0, 0.3396], ["N", 0.1667, 0.1667, 0.3396], ["N", 0.3333, 0.5, 0.3396], ["N", 0.5, 0.8333, 0.3396], ["N", 0.5, 0.3333, 0.3396], ["N", 0.6667, 0.6667, 0.3396], ["N", 0.8333, 1.0, 0.3396], ["N", 0.6667, 0.1667, 0.3396], ["N", 0.8333, 0.5, 0.3396], ["N", 0.0, 0.8333, 0.3396], ["N", 1.0, 0.3333, 0.3396], ["H", 0.3333, 1.0, 0.3193], ["H", 0.1667, 0.1667, 0.3193], ["H", 0.3333, 0.5, 0.3193], ["H", 0.5, 0.8333, 0.3193], ["H", 0.6667, 0.6667, 0.3193], ["H", 0.6667, 0.1667, 0.3193], ["H", 0.8333, 0.5, 0.3193], ["H", 0.0, 0.8333, 0.3193], ["H", 1.0, 0.3333, 0.3193], ["Ga", 0.9937, 0.495, 0.0083], ["Ga", 0.1864, 0.834, 0.9987], ["Ga", 0.0013, 0.9976, 0.9978], ["Ga", 0.1645, 0.3441, 0.9975], ["Ga", 0.3325, 0.6841, 0.0024], ["Ga", 0.3331, 0.1685, 0.9995], ["Ga", 0.4976, 0.5021, 0.9991], ["Ga", 0.6672, 0.8296, 0.001], ["Ga", 0.4826, 0.978, 0.0015], ["Ga", 0.661, 0.3262, 0.9979], ["Ga", 0.8343, 0.6635, 0.9977], ["Ga", 0.8255, 0.1589, 0.9987], ["N", 0.158, 0.6609, 0.0152], ["N", 0.3323, 0.0052, 0.0144], ["N", 0.1652, 0.173, 0.0109], ["N", 0.3318, 0.509, 0.0117], ["N", 0.5067, 0.8315, 0.0162], ["N", 0.4998, 0.3358, 0.012], ["N", 0.6698, 0.6636, 0.0125], ["N", 0.8356, 0.9982, 0.0123], ["N", 0.6562, 0.1563, 0.0113], ["N", 0.8262, 0.4942, 0.0128], ["N", 0.008, 0.8308, 0.0101], ["N", 0.9927, 0.3269, 0.0129], ["Ga", 0.1671, 0.6679, 0.0536], ["Ga", 0.3332, 0.0013, 0.0524], ["Ga", 0.1663, 0.1672, 0.0504], ["Ga", 0.3334, 0.5011, 0.051], ["Ga", 0.5019, 0.8338, 0.0535], ["Ga", 0.4999, 0.3335, 0.051], ["Ga", 0.6669, 0.6661, 0.0512], ["Ga", 0.8339, 0.9996, 0.0511], ["Ga", 0.6649, 0.1651, 0.0507], ["Ga", 0.8296, 0.4996, 0.0521], ["Ga", 0.0016, 0.8332, 0.0501], ["Ga", 0.9995, 0.3299, 0.0522], ["N", 0.0, 0.5, 0.0646], ["N", 0.1667, 0.8333, 0.0646], ["N", 0.0, 0.0, 0.0646], ["N", 0.1667, 0.3333, 0.0646], ["N", 0.3333, 0.6667, 0.0646], ["N", 0.3333, 0.1667, 0.0646], ["N", 0.5, 0.5, 0.0646], ["N", 0.6667, 0.8333, 0.0646], ["N", 0.5, 0.0, 0.0646], ["N", 0.6667, 0.3333, 0.0646], ["N", 0.8333, 0.6667, 0.0646], ["N", 0.8333, 0.1667, 0.0646], ["Ga", 0.0, 0.5, 0.1036], ["Ga", 0.1667, 0.8333, 0.1036], ["Ga", 0.0, 0.0, 0.1036], ["Ga", 0.1667, 0.3333, 0.1036], ["Ga", 0.3333, 0.6667, 0.1036], ["Ga", 0.3333, 0.1667, 0.1036], ["Ga", 0.5, 0.5, 0.1036], ["Ga", 0.6667, 0.8333, 0.1036], ["Ga", 0.5, 0.0, 0.1036], ["Ga", 0.6667, 0.3333, 0.1036], ["Ga", 0.8333, 0.6667, 0.1036], ["Ga", 0.8333, 0.1667, 0.1036], ["N", 0.1667, 0.6667, 0.1164], ["N", 0.3333, 1.0, 0.1164], ["N", 0.1667, 0.1667, 0.1164], ["N", 0.3333, 0.5, 0.1164], ["N", 0.5, 0.8333, 0.1164], ["N", 0.5, 0.3333, 0.1164], ["N", 0.6667, 0.6667, 0.1164], ["N", 0.8333, 1.0, 0.1164], ["N", 0.6667, 0.1667, 0.1164], ["N", 0.8333, 0.5, 0.1164], ["N", 0.0, 0.8333, 0.1164], ["N", 1.0, 0.3333, 0.1164], ["Ga", 0.1667, 0.6667, 0.1554], ["Ga", 0.3333, 1.0, 0.1554], ["Ga", 0.1667, 0.1667, 0.1554], ["Ga", 0.3333, 0.5, 0.1554], ["Ga", 0.5, 0.8333, 0.1554], ["Ga", 0.5, 0.3333, 0.1554], ["Ga", 0.6667, 0.6667, 0.1554], ["Ga", 0.8333, 1.0, 0.1554], ["Ga", 0.6667, 0.1667, 0.1554], ["Ga", 0.8333, 0.5, 0.1554], ["Ga", 0.0, 0.8333, 0.1554], ["Ga", 1.0, 0.3333, 0.1554], ["N", 0.0, 0.5, 0.1682], ["N", 0.1667, 0.8333, 0.1682], ["N", 0.0, 0.0, 0.1682], ["N", 0.1667, 0.3333, 0.1682], ["N", 0.3333, 0.6667, 0.1682], ["N", 0.3333, 0.1667, 0.1682], ["N", 0.5, 0.5, 0.1682], ["N", 0.6667, 0.8333, 0.1682], ["N", 0.5, 0.0, 0.1682], ["N", 0.6667, 0.3333, 0.1682], ["N", 0.8333, 0.6667, 0.1682], ["N", 0.8333, 0.1667, 0.1682], ["Ga", 0.0, 0.5, 0.2072], ["Ga", 0.1667, 0.8333, 0.2072], ["Ga", 0.0, 0.0, 0.2072], ["Ga", 0.1667, 0.3333, 0.2072], ["Ga", 0.3333, 0.6667, 0.2072], ["Ga", 0.3333, 0.1667, 0.2072], ["Ga", 0.5, 0.5, 0.2072], ["Ga", 0.6667, 0.8333, 0.2072], ["Ga", 0.5, 0.0, 0.2072], ["Ga", 0.6667, 0.3333, 0.2072], ["Ga", 0.8333, 0.6667, 0.2072], ["Ga", 0.8333, 0.1667, 0.2072], ["N", 0.1667, 0.6667, 0.22], ["N", 0.3333, 1.0, 0.22], ["N", 0.1667, 0.1667, 0.22], ["N", 0.3333, 0.5, 0.22], ["N", 0.5, 0.8333, 0.22], ["N", 0.5, 0.3333, 0.22], ["N", 0.6667, 0.6667, 0.22], ["N", 0.8333, 1.0, 0.22], ["N", 0.6667, 0.1667, 0.22], ["N", 0.8333, 0.5, 0.22], ["N", 0.0, 0.8333, 0.22], ["N", 1.0, 0.3333, 0.22], ["H", 0.3333, 1.0, 0.2403], ["H", 0.1667, 0.1667, 0.2403], ["H", 0.3333, 0.5, 0.2403], ["H", 0.5, 0.8333, 0.2403], ["H", 0.6667, 0.6667, 0.2403], ["H", 0.6667, 0.1667, 0.2403], ["H", 0.8333, 0.5, 0.2403], ["H", 0.0, 0.8333, 0.2403], ["H", 1.0, 0.3333, 0.2403], ["La", 0.7171, 0.4715, 0.749], ["O", 0.9498, 0.6555, 0.7573], ["O", 0.5713, 0.774, 0.6607], ["O", 0.5745, 0.0817, 0.6325], ["La", 0.5958, 0.7504, 0.8774], ["N", 0.7093, 0.2946, 0.8391], ["La", 0.7899, 0.8208, 0.6776], ["La", 0.1633, 0.4999, 0.8175], ["O", 0.2072, 0.8969, 0.9135], ["O", 0.0503, 0.9723, 0.8486], ["O", 0.1884, 0.4054, 0.5986], ["O", 0.6391, 0.8202, 0.9651], ["La", 0.1533, 0.1077, 0.8094], ["O", 0.3222, 0.2566, 0.9011], ["Ba", 0.7757, 0.1822, 0.7992], ["O", 0.4445, 0.0609, 0.7043], ["Ba", 0.3748, 0.5933, 0.6928], ["O", 0.1846, 0.3967, 0.7258], ["O", 0.6082, 0.5363, 0.7818], ["O", 0.1961, 0.7915, 0.6459], ["Ba", 0.8131, 0.528, 0.8693], ["O", 0.1203, 0.6672, 0.8384], ["O", 0.6455, 0.3371, 0.6617], ["La", 0.358, 0.4112, 0.8657], ["O", 0.3392, 0.2415, 0.7801], ["O", 0.5259, 0.9491, 0.7941], ["La", 0.1842, 0.203, 0.9395], ["N", 0.5275, 0.4563, 0.7181], ["O", 0.969, 0.5234, 0.5952], ["La", 0.5531, 0.3474, 0.8147], ["O", 0.9541, 0.4241, 0.6482], ["La", 0.646, 0.1405, 0.8734], ["O", 0.2233, 0.9359, 0.7991], ["La", 0.4364, 0.2653, 0.6908], ["O", 0.8207, 0.1606, 0.9622], ["O", 0.5876, 0.542, 0.8487], ["La", 0.2397, 0.0458, 0.877], ["O", 0.2762, 0.3209, 0.6645], ["Ba", 0.4456, 0.0434, 0.9369], ["O", 0.9442, 0.9503, 0.7883], ["La", 0.0611, 0.5196, 0.7432], ["O", 0.3316, 0.1539, 0.9631], ["La", 0.9767, 0.7927, 0.928], ["La", 0.1464, 0.574, 0.6221], ["Ba", 0.9747, 0.896, 0.7425], ["O", 0.3373, 0.5791, 0.785], ["O", 0.7439, 0.688, 0.9067], ["La", 0.4307, 0.6736, 0.9437], ["O", 0.481, 0.504, 0.9625], ["O", 0.1889, 0.0844, 0.7086], ["Ba", 0.2269, 0.6978, 0.8878], ["O", 0.8762, 0.938, 0.6384], ["O", 0.6349, 0.2756, 0.7746], ["La", 0.8603, 0.527, 0.6785], ["O", 0.9589, 0.7606, 0.6949], ["O", 0.0079, 0.4122, 0.7836], ["O", 0.9934, 0.989, 0.9612], ["O", 0.7686, 0.6332, 0.6484], ["La", 0.2105, 0.8676, 0.6913], ["Ba", 0.5137, 0.458, 0.6282], ["La", 0.3756, 0.4325, 0.7578], ["O", 0.3517, 0.2231, 0.8416], ["La", 0.8691, 0.3559, 0.9326], ["O", 0.3975, 0.6727, 0.8454], ["O", 0.6806, 0.324, 0.9051], ["O", 0.6745, 0.3294, 0.9615], ["O", 0.9782, 0.5802, 0.9115], ["Ba", 0.1065, 0.168, 0.6204], ["O", 0.8473, 0.3957, 0.7164], ["Ba", 0.5884, 0.7386, 0.8047], ["Ba", 0.4127, 0.0545, 0.7611], ["N", 0.101, 0.9322, 0.5919], ["O", 0.8616, 0.0296, 0.702], ["La", 0.7956, 0.985, 0.9348], ["N", 0.3872, 0.8248, 0.5925], ["La", 0.6415, 0.918, 0.6225], ["O", 0.8304, 0.6391, 0.9615], ["O", 0.6891, 0.7875, 0.593], ["Ba", 0.9724, 0.7391, 0.8077], ["La", 0.7592, 0.3084, 0.6201], ["O", 0.1268, 0.2988, 0.8421], ["O", 0.8527, 0.184, 0.9032], ["La", 0.3349, 0.98, 0.6168], ["La", 0.0904, 0.2112, 0.6976], ["O", 0.3743, 0.2053, 0.5996], ["N", 0.3377, 0.8251, 0.9747], ["La", 0.9531, 0.1023, 0.8682], ["O", 0.2172, 0.6904, 0.7104], ["O", 0.5612, 0.8685, 0.9144], ["O", 0.7228, 0.9732, 0.8557], ["La", 0.6287, 0.4779, 0.9343], ["La", 0.3588, 0.868, 0.8252], ["O", 0.4032, 0.9721, 0.867], ["O", 0.3954, 0.5748, 0.9024], ["O", 0.1561, 0.3733, 0.9616], ["O", 0.8277, 0.1563, 0.6], ["La", 0.8735, 0.7572, 0.6118], ["Ba", 0.6895, 0.138, 0.6912], ["N", 0.6756, 0.5022, 0.5848], ["O", 0.0096, 0.0238, 0.9068]]}, "definitions": "The barrier for holes is the channel's valence edge less the insulator's, and that for electrons is the insulator's conduction edge less the channel's. By our own rule, the glass's valence edge passes over one filled level for every 20 anions, which in oxides usually puts it 0.2 to 0.7 eV under the highest, and with nitrogen can put it further. Its conduction edge passes over up to as many empty levels that are spread over fewer than ten atoms.", "run_times": ["r²SCAN and HSE06 on the channel's crystal (4 atoms): 11 s on 16 vCPUs (Intel Xeon).", "melt, quench and vibrations of the glass with PET-MAD, 6 runs (91 atoms): 1,677 to 2,306 s each on 4 vCPUs (AMD EPYC).", "r²SCAN relaxation of the glass in the DFT code, 6 runs (91 atoms): 162 to 432 s each on 16 vCPUs (AMD EPYC).", "levels of the glass in the DFT code, once with HSE06 and twice with dielectric-dependent PBE0, 6 runs (91 atoms): 323 to 631 s each on 16 vCPUs (AMD EPYC, Intel Xeon).", "melt and quench of the insulator on the channel with PET-MAD, 10 runs (268 atoms): 1,029 to 1,307 s each on 16 vCPUs (AMD EPYC, Intel Xeon).", "r²SCAN relaxation of the stack in the DFT code, 10 runs (358 atoms): 549 to 4,227 s each on 16 vCPUs (AMD EPYC, Intel Xeon)."]}